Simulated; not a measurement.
{"formula": "Cr", "space_group": "Im-3m", "property": "relaxed structure and ground state", "method": {"name": "vdW-DF3-opt2", "program": "VASP 6.6.1", "in_general": "The crystal is relaxed with density functional theory in VASP, a plane-wave PAW code, using vdW-DF3-opt2, a nonlocal van der Waals functional, with spin. DFT starts from a learned potential's guess (PET-MAD or PET-OMat) where that lies near the starting structure, and from the starting structure too where the guess goes far. A few collinear magnetic orders are tried wherever a moment survives, and the relaxation keeps the starting symmetry unless such an order lowers it. All this is at 0 K, for perfectly ordered crystals, without zero-point energy, spin–orbit coupling or a Hubbard U. VASP gives the energies, forces and stresses, and our own optimiser moves the atoms and the cell, with the stress corrected for the finite cutoff.", "caveats": ["This functional's exchange is a GGA's, which makes a magnetic insulator's gap far too narrow, or closes it. In our test rev-vdW-DF2 gave NiCl₂ 1.0 eV, where HSE06 gave 4.2."]}, "notes": ["This functional's exchange is a GGA's, which makes a magnetic insulator's gap far too narrow, or closes it. In our test rev-vdW-DF2 gave NiCl₂ 1.0 eV, where HSE06 gave 4.2."], "structure": {"cell": {"a": 2.836}, "sites": [["Cr", "2a", 0, 0, 0]], "relaxed_in": "vdW-DF3-opt2", "starting_structure": "a measured one from the Crystallography Open Database", "before_relaxation": {"space_group": "Im-3m", "cell": {"a": 2.884}, "sites": [["Cr", "2a", 0, 0, 0]]}}, "values": {"volume_Å3_per_atom": 11.4, "density_g_per_cm3": 7.57, "formation_energy_eV_per_atom": 0.0, "band_gap_eV": 0.0, "magnetic_order": "antiferromagnetic", "net_spin_moment_μB_per_formula_unit": 0.0, "largest_atomic_spin_moment_μB": 0.71}, "measured": ["Measured at an unlisted temperature: a = 2.884 Å (National Bureau of Standards (U.S.), Circular 539, 5, 1955; COD 5000220). The relaxed volume is 4.9% smaller."], "notes_on_the_results": {"notes": ["Relaxed Cr: space group Im-3m, 1 atom in the primitive cell, 11.40 Å³ per atom, 7.57 g/cm³", "Neighbours: Cr has 14 Cr (8 at 2.46 and 6 at 2.84 Å).", "Formation energy: 0.000 eV per atom, from antiferromagnetic bcc Cr (space group Im-3m).", "Magnetism: undecided, since the lowest states are too close to rank with confidence. The results here are for one of them, which is antiferromagnetic, with no net moment. Spins are opposed in all of the Cr–Cr pairs at 2.46 Å and in none at 2.84 Å. The spins form alternating (100) layers, 1.4 Å apart. The moments within atomic spheres, whose radii are about 0.4 of each atom's shortest bond and so grow with it, are Cr ±0.71 μB. DFT often gives a metal weak moments that the real one lacks, so these may not be real.", "This is the lowest state found from ten collinear starts. On the structure relaxed from parallel spins, rougher runs with fewer k-points give the states these energies in meV per Cr, by the share of Cr–Cr pairs that are opposed: this order (all at 2.45 Å), −1.1; no moments, 0. With each relaxed and with the full k-points, this state lies 2.8 meV per Cr below the state without moments.", "Band gap (vdW-DF3-opt2): none, so it is a metal. The density of states at the Fermi level, averaged over about 0.1 eV, is 0.42 per eV per atom."]}, "run_times": {"this_calculation": ["VASP, vdW-DF3-opt2 single point, 13 runs (light settings): from 10 s (1 atom, 15×15×15 k-mesh) to 65 s (4 atoms, 1,024 k-points, spin-polarised) on 16 vCPUs, summing to 5.6 min.", "The learned potential PET-OMat, finite-difference Hessian to precondition DFT's relaxation, 8 runs: from 10 s (1 atom) to 11 s (2 atoms) on 4 vCPUs (AMD EPYC), summing to 83 s.", "VASP, vdW-DF3-opt2 relaxation, 8 runs: from 21 s (1 atom, 16×16×16 k-mesh, 3 steps) to 3.4 min (2 atoms, 2,048 k-points, spin-polarised, 6 steps) on 16 vCPUs, summing to 11 min.", "VASP, vdW-DF3-opt2 single point with band energies (2 atoms, 4,394 k-points, bands at 176 k-points, spin-polarised): 75 s on 16 vCPUs (Intel Xeon).", "Together these used 4.8 vCPU-hours."]}}